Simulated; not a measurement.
{"formula": "Ca5NbN5", "space_group": "Cm", "property": "band gap", "method": {"name": "HSE06, without phonons or spin–orbit coupling, but for the values that name the coupling", "program": "dft", "known_error": "In our tests on 150 semiconductors to which it gave 1 to 4 eV, HSE06 missed the measured gap by 0.3 eV on average, and was up to about 1 eV too narrow in ionic ones."}, "notes": ["Coordinates of k are in the reciprocal axes of the conventional cell."], "structure": {"cell": {"a": 11.963, "b": 6.936, "c": 8.788, "beta": 100.24}, "sites": [["Ca", "2a", 0, 0, 0], ["Ca", "2a", 0.0966, 0, 0.6746], ["Ca", "2a", 0.3665, 0, 0.3343], ["Ca", "2a", 0.5064, 0, 0.0434], ["Ca", "4b", 0.1226, 0.2413, 0.3493], ["Ca", "4b", 0.2376, 0.2552, 0.0173], ["Ca", "4b", 0.3622, 0.261, 0.6572], ["Nb", "2a", 0.6081, 0, 0.7299], ["Nb", "2a", 0.871, 0, 0.2797], ["N", "2a", 0.1835, 0, 0.1551], ["N", "2a", 0.2468, 0, 0.541], ["N", "2a", 0.5573, 0, 0.5103], ["N", "2a", 0.7035, 0, 0.2029], ["N", "2a", 0.7745, 0, 0.8067], ["N", "2a", 0.9256, 0, 0.4987], ["N", "4b", 0.0487, 0.2764, 0.833], ["N", "4b", 0.4276, 0.2741, 0.1816]], "relaxed_in": "r²SCAN", "starting_structure": "a calculated one from the Materials Project"}, "values": {"band_gap_eV": 1.55, "gap_type": "indirect", "valence_top_at": "zone-boundary point k = (0, 0, 0.5)", "conduction_bottom_at": "Γ", "least_direct_gap_eV": 1.6, "least_direct_gap_at": "Γ", "band_gap_with_spin_orbit_eV": 1.55}, "ground_state": {"method": "r²SCAN", "program": "dft", "energy_above_hull_meV_per_atom": 18, "band_gap_eV": 1.01, "magnetic_order": "none"}, "notes_on_the_results": {"notes": ["Spin–orbit coupling doesn't change the gap in r²SCAN on this structure, and so is taken not to change HSE06's.", "The remaining notes are on the crystal's structure and ground state.", "The crystal lies 18 meV per atom above another structure of this formula, one built by analogy with a form of Sr₅NbN₅, in space group Pbcm."]}, "run_times": {"this_property": ["HSE06 single point with band energies (22 atoms, 48 k-points, bands at 3 k-points): 84 s on 16 vCPUs (AMD EPYC).", "r²SCAN+SOC single point with band energies (22 atoms, 30 k-points, with a search for the band edges over many further k-points): 1.8 min on 16 vCPUs (AMD EPYC).", "Together these used 51 vCPU-minutes.", "Of these, the runs added for a study of the band edges with spin–orbit coupling (methods run: r²SCAN+SOC) used 28 vCPU-minutes.", "A calculation may also rest on runs that weren't added for it."]}}